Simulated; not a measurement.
{"formula": "BaSr2Pt", "space_group": "Cmcm", "property": "electric field gradients and quadrupole couplings", "method": {"name": "r²SCAN+rVV10", "program": "dft", "known_error": "These runs use's own PAW data, which differ from the ground state's."}, "notes": ["The gradients are for atoms at rest. Vzz is the tensor's principal value of largest size. A coupling is the size of eQVzz/h, for the isotope's tabulated quadrupole moment Q (Stone, IAEA, INDC(NDS)-0833, 2021).", "Spin–orbit coupling is left out, which can move the gradients at and beside Pt. In our tests it moved some heavy elements' by next to nothing, and Bi's in Bi₂Se₃ by over half.", "We haven't compared a gradient at Pt with measurement, so the known error doesn't cover it."], "caution": "Some of these results are doubtful; see the notes after them.", "structure": {"cell": {"a": 4.315, "b": 14.434, "c": 10.138}, "sites": [["Ba", "4c", 0, 0.0844, 0.25], ["Sr", "8f", 0, 0.3452, 0.0721], ["Pt", "4c", 0, 0.7404, 0.25]], "relaxed_in": "r²SCAN+rVV10", "starting_structure": "a calculated one from the Alexandria database"}, "values": {"sites": {"Ba": {"Vzz_1e21_V_per_m2": 5.42, "asymmetry": 0.66, "isotope": "137Ba", "quadrupole_coupling_size_MHz": 30.9, "highest_NQR_line_MHz": 16.5}, "Sr": {"Vzz_1e21_V_per_m2": 2.38, "asymmetry": 0.3, "isotope": "87Sr", "quadrupole_coupling_size_MHz": 17.6, "highest_NQR_line_MHz": 2.91}, "Pt": {"Vzz_1e21_V_per_m2": -18.2, "asymmetry": 0.6, "Vzz_axis": "along c"}}}, "ground_state": {"method": "r²SCAN+rVV10", "program": "dft", "energy_above_hull_meV_per_atom": 35, "magnetic_order": null}, "notes_on_the_results": {"notes": ["By Löwdin's projections in the DFT code, Pt's d orbitals hold 9.18 electrons, and dxy + dx²−y² − (dxz + dyz)/2 − dz² is 0.00, with z along the axis of Vzz. These counts move charge from anions to cations, so they compare only between sites with like neighbours, and to about 0.03 electron. A positive imbalance makes Vzz more positive, but uneven p orbitals, which aren't counted, often outweigh it.", "The gradient at Pt is what is left of large parts that cancel.", "At Ba and Sr, a coarser mesh of k-points may change the gradient by up to a quarter, or by 0.04 × 10²¹ V/m² where it is small.", "The remaining notes are on the crystal's structure and ground state.", "Another structure of this formula, one from Alexandria in space group Cc, lies 14 meV per atom below the crystal."]}, "run_times": {"this_property": ["r²SCAN+rVV10 single point with electric field gradients (8 atoms, 1,280 k-points): 3.0 min on 4 vCPUs (Intel Xeon).", "r²SCAN+rVV10 single point with electric field gradients on a coarser k-mesh as a check (8 atoms, 600 k-points): 36 s on 4 vCPUs (Intel Xeon).", "r²SCAN+rVV10 single point (8 atoms, 288 k-points): 15 s on 16 vCPUs (Intel Xeon).", "Together these used 18 vCPU-minutes."]}}